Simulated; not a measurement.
{"formula": "MgCdSi2As4", "space_group": "I-4", "property": "point defect", "of": {"defect": "As vacancy"}, "method": {"name": "r²SCAN supercell at one k-point, searched from several starting structures in PBEsol, corrected for its size, and set against HSE06's band edges", "program": "VASP 6.6.1, with our DFT code for the band edges and the permittivity, and pydefect 0.10.1 for the correction", "known_error": "Seven anion vacancies' levels were 0.6 eV from measured ones on average; formation energies were 0.5 eV off for Schottky and Frenkel pairs, nearly all in halides, and a like calculation of neutral oxygen vacancies was 0.8 eV off."}, "notes": ["Charges from +3 to −3 were calculated, in a supercell of 48 atoms whose images lie 10.8 Å apart. There, at one mean-value k-point, away from Γ, VASP relaxed 20 defect structures with PBEsol, and then, with r²SCAN, the best at each charge that the defect held. A relaxation stops, often at its first step in the second functional, once it is predicted to gain under 4 meV more in the first or 8 meV in the second, and that gain is counted. One that runs out of steps may have up to 50 meV left. The size correction (after Kumagai and Oba) uses a static permittivity of 12.0 to 12.3 by axis.", "The remaining notes are on the crystal's structure and ground state.", "The gap in r²SCAN is typically 20 to 30% too narrow, by our tests."], "values": {"host_band_gap_eV": 1.88, "stable_charges": [3, 2, 1, 0, -1, -2], "transition_levels": [{"charges": "+3/+2", "above_valence_band_eV": 0.03, "below_conduction_band_eV": 1.86}, {"charges": "+2/+1", "above_valence_band_eV": 0.06, "below_conduction_band_eV": 1.82}, {"charges": "+1/0", "above_valence_band_eV": 0.65, "below_conduction_band_eV": 1.23}, {"charges": "0/-1", "above_valence_band_eV": 0.8, "below_conduction_band_eV": 1.08}, {"charges": "-1/-2", "above_valence_band_eV": 1.86, "below_conduction_band_eV": 0.02}], "formation_energy_with_fermi_level_at_valence_band_top_eV": {"+3": 1.99, "+2": 2.01, "+1": 2.08, "0": 2.73, "-1": 3.53, "-2": 5.39, "-3": 7.52}, "formation_energy_with_fermi_level_in_mid_gap_eV": 2.58, "growth_for_these_energies": {"favours_the_defect": "most", "chemical_potentials_from_elements_at_0_K_eV": {"As": -0.28}, "in_equilibrium_with": ["elemental Si", "solid CdSiAs₂ from the Materials Project", "solid Mg₃As₂ from the Materials Project"]}, "opposite_growth": {"chemical_potentials_from_elements_at_0_K_eV": {"As": -0.04}, "in_equilibrium_with": ["solid CdSiAs₂ from the Materials Project", "solid MgAs₄ from the Materials Project", "solid SiAs₂ from the Materials Project"], "adds_to_formation_energy_eV": 0.24}, "unpaired_electrons": {"+3": 0, "+2": 1, "+1": 0, "0": 1, "-1": 0, "-2": 1}, "capture_of_a_carrier": {"charge_before": 0, "captures": "electron", "zero_phonon_line_eV": 1.08, "relaxation_energy_eV": 0.28, "mean_phonon_energy_meV": 29, "huang_rhys_factor": 9.5, "classical_barrier_to_nonradiative_capture_eV": 0.59, "emission_peak_if_radiative_eV": 0.81, "emission_width_at_300_K_eV": 0.3}}, "structure": {"cell": {"a": 5.913, "c": 10.823}, "sites": [["Mg", "2a", 0, 0, 0], ["Cd", "2c", 0, 0.5, 0.25], ["Si", "2b", 0, 0, 0.5], ["Si", "2d", 0, 0.5, 0.75], ["As", "8g", 0.2114, 0.2535, 0.6229]], "relaxed_in": "r²SCAN", "starting_structure": "a calculated one from the Open Quantum Materials Database"}, "ground_state": {"method": "r²SCAN", "program": "our DFT code", "energy_above_hull_meV_per_atom": 0, "magnetic_order": "none"}, "notes_on_the_results": {"notes": ["Aligned by the mean electrostatic potential, HSE06's valence-band top lies 0.21 eV below r²SCAN's, and its conduction-band bottom 0.10 eV above r²SCAN's, whose gap is 1.57 eV with the supercell's settings. Unless it is said below, a deep level stays put while those edges move, so its depth changes by that edge's shift.", "At a charge of +3, its 2 nearest Si (at first 2.36 Å away) move about 0.6 Å outwards, its nearest Mg (at first 2.61 Å away) moves about 0.3 Å outwards, and its nearest Cd (at first 2.66 Å away) moves about 0.45 Å outwards. At a charge of +2, with one unpaired electron and 48% of the atoms' spin on one Si, its 2 nearest Si (at first 2.36 Å away) move by 0.1 to 0.5 Å outwards, its nearest Mg (at first 2.61 Å away) moves about 0.2 Å outwards, and its nearest Cd (at first 2.66 Å away) moves about 0.4 Å outwards. At a charge of +1, its 2 nearest Si (at first 2.36 Å away) move by up to 0.5 Å outwards and 0.2 Å inwards, its nearest Mg (at first 2.61 Å away) moves by under 0.05 Å on average, and its nearest Cd (at first 2.66 Å away) moves about 0.75 Å inwards. At a charge of 0, with one unpaired electron and 70% of the atoms' spin on two Si and three As, its 2 nearest Si (at first 2.36 Å away) move about 0.15 Å inwards, its nearest Mg (at first 2.61 Å away) moves about 0.85 Å inwards, and its nearest Cd (at first 2.66 Å away) moves about 0.3 Å outwards. At a charge of −1, one Mg atom nearby moves 1.1 Å towards the site, and then has 3 As at 2.83 to 3.21 Å and 2 Si at 2.85 to 2.90 Å.", "At a charge of −3 it or the atoms near it can rearrange, but the best such structure that was found misses being stable by 0.25 eV where it comes nearest: one Mg atom nearby moves 1.1 Å towards the site, and then has 2 Si at 2.79 to 2.84 Å, 3 As at 2.85 to 3.06 Å and 1 Cd at 2.92 Å.", "At a charge of 0 the defect can capture an electron from the conduction-band bottom, which frees 1.08 eV. The atoms then move, by 2.8 amu^½ Å in mass-weighted distance, and give 0.28 eV to phonons, so the emission peaks at 0.81 eV. Of that relaxation, 0.04 eV is the correction for the cell's size, mostly for the ions' polarisation beyond it. The motion and its forces are only those within the cell. By the forces that set off that motion, the phonons' mean energy is 29 meV, and so the Huang–Rhys factor is 9.5. That makes the band 0.21 eV wide at half its height in the cold, and 0.30 eV at 300 K. The two states' parabolas cross 0.59 eV up, which is the classical barrier to capture without light. Any error in HSE06's gap passes into these energies. Stiff modes rule the phonons' mean energy, so the Huang–Rhys factor is a lower bound. In our tests in GaN, this method's emission peaks were 0.15 to 0.9 eV too low.", "That near the valence-band top, and at so high a charge, (+3/+2) and (+2/+1) may not lie in the gap at all, given the error of the correction for the cell's size. That near the conduction-band bottom, and at so high a charge, (−1/−2) may not lie in the gap at all, given the error of the correction for the cell's size.", "The size correction reaches 1.7 eV, so the energy at a charge of −3 is less sure. The level (+3/+2) lies inside r²SCAN's own valence band, and would leave the gap if it moved with that edge to HSE06's. The level (+2/+1) lies inside r²SCAN's own valence band, and would leave the gap if it moved with that edge to HSE06's. The level (−1/−2) lies inside r²SCAN's own conduction band, and would leave the gap if it moved with that edge to HSE06's. The charges +2 and 0 are stable by 0.08 eV at most, which is within this method's error, so they may not all be stable. Its structure at a charge of −2 isn't described here, and may differ by bonds that are broken or made. Only the nearest neighbours are listed, so longer bonds may be left out."]}, "run_times": {"this_property": ["Our DFT code, r²SCAN single point (8 atoms, 4×4×4 k-mesh): 8 s on 4 vCPUs (Intel Xeon 6975P-C).", "Our DFT code, HSE06 single point with band energies (8 atoms, 4×4×4 k-mesh, bands at 4 k-points): 51 s on 16 vCPUs (Intel Xeon).", "Our DFT code, r²SCAN single point with band energies (8 atoms, 5×5×5 k-mesh, bands at 4 k-points): 10 s on 4 vCPUs (Intel Xeon Platinum 8259CL).", "Our DFT code, r²SCAN DFPT Γ-point phonons, permittivity and Born charges with their ground state (8 atoms, 75 k-points, 7×7×7 k-mesh for the density and further k-points of its own for the field's response): 2.8 min on 4 vCPUs (Intel Xeon 6975P-C).", "pydefect, finite-size charge corrections, 26 runs: 1 to 4 s each on 4 vCPUs (AMD EPYC), summing to 63 s.", "Its runs, timed or not, include those on the perfect crystal, and any on an element, but not those behind its hull of competing phases."]}}